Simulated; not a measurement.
{"formula": "Bi2O3", "space_group": "P31c", "property": "surface energy and band edges", "of": {"face": "(1 1 -2 1)", "terminations": ["BiO (out of Bi3O), with half a plane of O at 0.39 Å and O at 1.18 Å beneath it as cut", "O, with half a plane of O at 0.47 Å, 2 Bi (out of Bi3O) at 0.75 Å and Bi at 0.98 Å beneath it as cut"]}, "method": {"name": "r²SCAN on a slab", "program": "dft"}, "notes": ["The cut isn't flat, but goes round some atoms.", "The slab's two sides differ, so its energy and stress are their means, and any pair of numbers is in the order of the terminations.", "The slab is bare and stoichiometric. A learned potential (PET-OMat) chose its cut.", "The values leave out spin–orbit coupling.", "The remaining notes are on the crystal's structure and ground state.", "With spin–orbit coupling a gap in r²SCAN is usually too narrow, so it needn't be nearer the real one than the gap without."], "caution": "Some of these results are doubtful; see the notes after them.", "values": {"mean_surface_energy_J_per_m2": null, "ionisation_energy_eV": null, "electron_affinity_eV": null}, "structure": {"cell": {"a": 7.803, "c": 6.087}, "sites": [["Bi", "2b", "1/3", "2/3", 0], ["Bi", "6c", 0.1435, 0.3413, 0.4979], ["O", "6c", 0.0807, 0.4922, 0.8005], ["O", "6c", 0.116, 0.867, 0.1173]], "relaxed_in": "r²SCAN", "starting_structure": "a calculated one from the Materials Project", "slab": {"atoms": 120, "thickness_A": 19.7, "surface_cell": {"a": 9.9, "b": 9.9, "gamma": 86.1}}}, "ground_state": {"method": "r²SCAN", "program": "dft", "energy_above_hull_meV_per_atom": 35, "magnetic_order": "none"}, "notes_on_the_results": {"notes": ["As cut, the slab has an electric field inside, from a polar cut or from charge that passes between its sides, and it wasn't relaxed. Another termination of this face needn't have one. Such a field tilts a slab's levels, and makes its energy depend on its thickness. So its figures are unreliable, and none is given as a value.", "The cut breaks 9.2 Bi–O (2.12 to 2.41 Å) bonds per nm², besides 4.1 Bi–O (2.91 Å) contacts, for the two new faces together.", "The remaining notes are on the crystal's structure and ground state.", "The crystal lies 35 meV per atom above another structure of this formula, a measured one (COD 1526458) in space group P2_1/c.", "Without spin–orbit coupling, a wide gap in r²SCAN of an oxide of Bi is typically within about 10% of the measured edge of absorption."], "on_the_method": {"known_error": "None applies, since it gives no value."}}, "run_times": {"this_property": ["The learned potential PET-OMat, first guess at the structure, which DFT may not use (20 atoms): 9 s on 4 vCPUs (Intel Xeon).", "The learned potential PET-OMat, screening and relaxations of candidate slabs, 5 runs (at most 128 atoms): from 1.9 min to 6.3 min (both of those: 1 face) on 16 vCPUs (AMD EPYC), summing to 21 min.", "r²SCAN relaxation in a fixed cell, 4 runs (9 k-points, cell with vacuum): from 22 s (40 atoms, 6 steps) to 56 s (60 atoms, 9 steps) on 16 vCPUs (AMD EPYC), summing to 2.8 min.", "r²SCAN single point, 18 runs: from 21 s (40 atoms, 12 k-points, cell with vacuum) to 9.1 min (120 atoms, 36 k-points, cell with vacuum) on 16 vCPUs (AMD EPYC), summing to 37 min.", "r²SCAN single point, 7 runs: from 14 s (20 atoms, 36 k-points) to 27 s (20 atoms, 48 k-points) on 4 vCPUs (AMD EPYC), summing to 2.6 min.", "r²SCAN single point with band energies, 2 runs (60 atoms, 12 k-points, bands at 20 k-points, cell with vacuum): 72 to 79 s each on 16 vCPUs (AMD EPYC).", "r²SCAN single point with band energies (20 atoms, 36 k-points, bands at 1 k-point): 13 s on 4 vCPUs (AMD EPYC).", "HSE06 single point with band energies (20 atoms, 36 k-points, bands at 1 k-point): 52 s on 16 vCPUs (AMD EPYC).", "HSE06 single point, 2 runs (40 atoms, 4 k-points, cell with vacuum): 42 to 49 s each on 16 vCPUs (AMD EPYC).", "Together these used 18 vCPU-hours.", "These runs were for 7 cuts of its faces together."]}}